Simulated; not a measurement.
{"formula": "LiBiO3", "space_group": "Pccn", "property": "refractive index and optical absorption", "method": {"name": "r²SCAN by independent particles, moved to HSE06's gap, without excitons, local fields, phonons or spin–orbit coupling", "program": "dft", "known_error": "In our tests on 54 crystals with direct gaps over 1.2 eV, it missed the refractive index measured below the gap by 3% on average, while Abbe numbers were about a quarter too high, and absorption near the edge was often only half the measured."}, "notes": ["The onsets share the error of HSE06's gap. In our tests on 150 semiconductors to which it gave 1 to 4 eV, HSE06 missed the measured gap by 0.3 eV on average, and was up to about 1 eV too narrow in ionic ones."], "caution": "Some of these results are doubtful; see the notes after them.", "structure": {"cell": {"a": 4.935, "b": 8.858, "c": 10.748}, "sites": [["Li", "8e", -0.0009, 0.2113, 0.0953], ["Bi", "8e", 0.0039, 0.5859, 0.1367], ["O", "4c", 0.25, 0.25, 0.4483], ["O", "4d", 0.25, 0.75, 0.2205], ["O", "8e", 0.1917, 0.5942, 0.958], ["O", "8e", 0.2213, 0.0825, 0.1998]], "relaxed_in": "r²SCAN", "starting_structure": "a calculated one from the Materials Project"}, "values": {"refractive_index_at_long_wavelengths": 2.26, "electronic_permittivity": 5.13, "refractive_index_at_589_nm": 2.5, "refractive_index_at_589_nm_by_polarisation": {"along a": 2.51, "along b": 2.46, "along c": 2.54}, "birefringence_at_long_wavelengths": 0.087, "birefringence_at_589_nm": 0.088, "abbe_number": null, "onset_of_direct_absorption_at_1_per_μm_eV": 1.96, "onset_above_band_gap_eV": 0.36, "onset_of_direct_absorption_at_10_per_μm_eV": 2.78, "direct_absorption_at_589_nm_per_μm": 2.2, "efficiency_of_an_ideal_solar_cell_0.5_μm_thick_by_direct_absorption_percent": 21.0}, "ground_state": {"method": "r²SCAN", "program": "dft", "energy_above_hull_meV_per_atom": 0, "magnetic_order": "none"}, "notes_on_the_results": {"notes": ["Every transition is moved up by 0.88 eV, which makes the least direct gap 1.60 eV, as in HSE06. That is also its band gap.", "The transition across r²SCAN's least direct gap, at Γ, is forbidden or nearly so: its Kane energy 2|p|²/m is under 0.01 eV. The first transition at that point whose mean Kane energy is 1 eV or more lies 1.01 eV higher.", "Direct absorption that is under 1 per μm, but can still matter in a thick piece, begins at the least direct gap of 1.60 eV.", "Some polarisation reaches 1 per μm at 1.75 eV, and at 2.21 eV all of them do, a spread of 0.46 eV. By axis, it is first reached at 1.97 eV along a, 1.75 eV along b and 2.21 eV along c.", "Up to 9 eV, the mean ε₂, smoothed by 0.1 eV, has a peak of 4.1 at 4.8 eV.", "Light of 589 nm lies above the direct gap, so the index there is the real part of a complex one, which we haven't tested and which can change fast with the wavelength. The mean index rises by 0.1222 from 656 to 486 nm, for an Abbe number of 12.3, which doesn't count, since the crystal absorbs at or near those wavelengths.", "Sunlight (AM1.5G) offers 25.5 mA/cm² above the band gap of 1.60 eV, of which a film 500 nm thick on a mirror, with no reflection at its front, absorbs 17.7. With only the radiative loss of a perfect absorber with that gap, a film's efficiency would be 21.0%. That is as uncertain as the absorption near the edge.", "The shift exceeds the gap that it corrects, so the strength of the absorption near the edge is uncertain. If p, d or f levels of Bi form a band edge, spin–orbit coupling mixes them, which can brighten a weak or forbidden transition, though not one that parity forbids, and can shrink the spread between polarisations.", "The remaining notes are on the crystal's structure and ground state.", "The ground state's band edges weren't searched for again with spin–orbit coupling, so its gap with that may be too wide.", "At its size, the gap in r²SCAN is typically 20 to 40% too narrow, by our tests, and can be under half the real one."]}, "run_times": {"this_property": ["HSE06 single point with band energies (40 atoms, 32 k-points, bands at 1 k-point): 38 s on 32 vCPUs (AMD EPYC).", "r²SCAN single point with independent-particle optics (40 atoms, 72 k-points, 251 bands, k·p interpolation between the k-points): 65 s on 16 vCPUs (AMD EPYC).", "r²SCAN single point with independent-particle optics (40 atoms, 72 k-points, 1 k-point for the optics, 50 empty bands): 23 s on 16 vCPUs (AMD EPYC).", "Together these used 44 vCPU-minutes."]}}